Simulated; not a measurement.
{"formula": "HgRe2O8", "space_group": "P-3", "property": "electric field gradients and quadrupole couplings", "method": {"name": "r²SCAN+rVV10", "program": "dft", "known_error": "These runs use's own PAW data, which differ from the ground state's."}, "notes": ["The gradients are for atoms at rest. Vzz is the tensor's principal value of largest size. A coupling is the size of eQVzz/h, for the isotope's tabulated quadrupole moment Q (Stone, IAEA, INDC(NDS)-0833, 2021). A site's number counts its element's sites in the structure's order.", "Spin–orbit coupling is left out, which can move the gradients at and beside Hg and Re. In our tests it moved some heavy elements' by next to nothing, and Bi's in Bi₂Se₃ by over half.", "We haven't compared a gradient at Hg with measurement, so the known error doesn't cover it.", "The remaining notes are on the crystal's structure and ground state.", "The gap in r²SCAN+rVV10 is typically 20 to 30% too narrow, by our tests."], "caution": "The crystal's structure or ground state is in some doubt; see the notes after the results.", "structure": {"cell": {"a": 5.468, "c": 7.338}, "sites": [["Hg", "1a", 0, 0, 0], ["Re", "2d", "1/3", "2/3", 0.2673], ["O", "2d", "1/3", "2/3", 0.499], ["O", "6g", 0.0439, 0.3575, 0.1878]], "relaxed_in": "r²SCAN+rVV10", "starting_structure": "a calculated one, made by putting other elements into a structure from the Materials Project or the Crystallography Open Database and relaxing it with the learned potential PET-OMat"}, "values": {"sites": {"Hg": {"Vzz_1e21_V_per_m2": -3.02, "asymmetry": 0.0, "Vzz_axis": "along c", "isotope": "201Hg", "quadrupole_coupling_size_MHz": 28.3, "highest_NQR_line_MHz": 14.1}, "Re": {"Vzz_1e21_V_per_m2": -3.54, "asymmetry": 0.0, "isotope": "187Re", "quadrupole_coupling_size_MHz": 166, "highest_NQR_line_MHz": 49.9}, "O1": {"Vzz_1e21_V_per_m2": 1.48, "asymmetry": 0.0, "isotope": "17O", "quadrupole_coupling_size_MHz": 0.917, "highest_NQR_line_MHz": 0.275}, "O2": {"Vzz_1e21_V_per_m2": 4.6, "asymmetry": 0.62, "isotope": "17O", "quadrupole_coupling_size_MHz": 2.85, "highest_NQR_line_MHz": 0.801}}}, "ground_state": {"method": "r²SCAN+rVV10", "program": "dft", "energy_above_hull_meV_per_atom": 40, "magnetic_order": "none"}, "notes_on_the_results": {"notes": ["The remaining notes are on the crystal's structure and ground state.", "The crystal's relaxation moved far from the starting structure.", "The crystal lies 40 meV per atom above another structure of this formula, one built by analogy with a form of PbRe₂O₈, in space group P31m."]}, "run_times": {"this_property": ["r²SCAN+rVV10 single point with electric field gradients (11 atoms, 192 k-points): 29 s on 4 vCPUs (Intel Xeon)."]}}